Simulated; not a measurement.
{"formula": "Ba2MgZrS5", "space_group": "Cmc2_1", "property": "dielectric response", "method": {"name": "r²SCAN perturbation theory for the field, and r²SCAN+rVV10 finite displacements for the vibrations, at 0 K", "program": "dft"}, "notes": ["In our tests on crystals that have gaps under 1.5 eV and no Pb or Bi, the electronic permittivity was up to 40% off.", "The indices and the reflectance, at normal incidence, hold well below the gap and above the vibrations, and the polarisability is by Clausius and Mossotti's relation. A single permittivity is a mean over directions, and the single index and the reflectance follow from the mean electronic permittivity. The principal indices are listed lowest first, and the birefringence is their spread.", "Tensors have x along a and y in the plane of a and b, and a Born tensor is that of the atom at its site's listed position, with a row for each direction of the field. An element's sites are numbered in the structure's order.", "The listed frequencies are harmonic, at Γ and transverse, with each degenerate set given once. Stability away from Γ wasn't calculated.", "The static permittivity is for a cell that keeps its shape, so it leaves out any part from a piezoelectric strain.", "The remaining notes are on the crystal's structure and ground state.", "The gap in r²SCAN+rVV10 is typically 20 to 30% too narrow, by our tests."], "caution": "Some of these results are doubtful; see the notes after them.", "structure": {"cell": {"a": 4.024, "b": 17.643, "c": 12.822}, "sites": [["Ba", "4a", 0, 0.1071, 0], ["Ba", "4a", 0, 0.1303, 0.378], ["Mg", "4a", 0, 0.4456, 0.2342], ["Zr", "4a", 0, 0.212, 0.6677], ["S", "4a", 0, 0.0644, 0.6317], ["S", "4a", 0, 0.283, 0.0366], ["S", "4a", 0, 0.3073, 0.3023], ["S", "4a", 0, 0.3515, 0.684], ["S", "4a", 0, 0.498, 0.9012]], "relaxed_in": "r²SCAN+rVV10", "starting_structure": "a calculated one from the Alexandria database"}, "values": {"static_permittivity": 29.9, "electronic_permittivity": 5.62, "ionic_permittivity": 24.3, "refractive_index": 2.37, "principal_refractive_indices": [2.234, 2.404, 2.47], "birefringence": 0.236, "reflectance_below_the_gap": 0.165, "electronic_polarisability_Å3_per_formula_unit": 33.0, "static_permittivity_tensor": [[61.9, 0, 0], [0, 14.5, 0], [0, 0, 13.4]], "electronic_permittivity_tensor": [[6.1, 0, 0], [0, 5.78, 0], [0, 0, 4.99]], "born_charges_e": [{"site": "Ba1", "mean": 2.82, "tensor": [[2.45, 0, 0], [0, 3.21, 0.63], [0, 0.45, 2.81]]}, {"site": "Ba2", "mean": 2.68, "tensor": [[2.54, 0, 0], [0, 2.6, -0.38], [0, -0.15, 2.91]]}, {"site": "Mg", "mean": 1.86, "tensor": [[1.81, 0, 0], [0, 2.05, 0.52], [0, 0.39, 1.72]]}, {"site": "Zr", "mean": 5.02, "tensor": [[7.15, 0, 0], [0, 4.94, 0.29], [0, 0.18, 2.98]]}, {"site": "S1", "mean": -2.26, "tensor": [[-1.99, 0, 0], [0, -3.21, -0.15], [0, -0.09, -1.58]]}, {"site": "S2", "mean": -2.67, "tensor": [[-4.13, 0, 0], [0, -1.38, 0.06], [0, -0.03, -2.49]]}, {"site": "S3", "mean": -2.55, "tensor": [[-3.65, 0, 0], [0, -1.7, -0.12], [0, -0.11, -2.3]]}, {"site": "S4", "mean": -2.48, "tensor": [[-1.86, 0, 0], [0, -3.52, -0.05], [0, -0.17, -2.06]]}, {"site": "S5", "mean": -2.44, "tensor": [[-2.32, 0, 0], [0, -3.0, -0.03], [0, -0.04, -1.99]]}], "infrared_active_frequencies_cm-1": [52, 52, 57, 64, 72, 85, 87, 99, 100, 102, 102, 115, 121, 129, 131, 153, 158, 165, 181, 187, 194, 206, 208, 213, 218, 222, 228, 233, 237, 242, 250, 263, 265, 279, 287, 293, 296, 328, 330, 382, 402, 425], "permittivity_that_each_adds": [11.6, 0.55, 0.11, 0.07, 0.17, 1.09, 0.1, 0.31, 3.87, 0.14, 0.82, 0.12, 0.21, 0.06, 0.03, 1.27, 0.0, 0.07, 0.0, 0.25, 0.02, 0.57, 0.0, 0.11, 0.14, 0.37, 1.52, 0.01, 0.0, 0.17, 0.08, 0.03, 0.02, 0.06, 0.02, 0.05, 0.05, 0.01, 0.06, 0.1, 0.11, 0.01], "other_optical_frequencies_cm-1": [44, 59, 79, 100, 159, 181, 204, 216, 381], "highest_polar_longitudinal_frequency_cm-1": 428}, "ground_state": {"method": "r²SCAN+rVV10", "program": "dft", "energy_above_hull_meV_per_atom": 39, "magnetic_order": "none"}, "notes_on_the_results": {"notes": ["The least direct gap is only 1.47 eV in r²SCAN+rVV10, whose gaps are usually too narrow, so the electronic permittivity and the figures that grow with it may be too large. In our tests r²SCAN's ε∞ was 7% above measurement in GaAs, but 29% in Cu₂O, whose band edge has d states.", "Of the 24.3 that the ions add to the mean permittivity, 11.6 comes from the vibration at 52 cm⁻¹ (kinetic energy 80% Zr and 17% Ba) and 3.87 from that at 100 cm⁻¹ (53% S, 29% Ba and 16% Mg). The polar vibrations' mean frequency, weighted by what each adds and taken over inverse squares, is 67 cm⁻¹.", "The lowest optical vibration's kinetic energy is 88% Zr, and the highest one's 65% Mg and 33% S."], "on_the_method": {"known_error": "In our tests against measurements, in r²SCAN, electronic permittivities over 5, in transition metals' compounds, were typically 16% too high (12 crystals), and static ones from 20 to 40 were 16% off (20, mostly measured at room temperature)."}}, "run_times": {"this_property": ["r²SCAN+rVV10 finite-difference Γ-point phonons with their ground state (18 atoms, 81 k-points): 6.3 min on 16 vCPUs (Intel Xeon).", "r²SCAN DFPT permittivity and Born charges with their ground state (18 atoms, 81 k-points, further k-points of its own for the field's response): 51 s on 16 vCPUs (AMD EPYC).", "Together these used 1.9 vCPU-hours."]}}